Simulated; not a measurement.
{"formula": "ThZrF8", "space_group": "P2_1/c", "property": "spin–orbit splittings at the band edges", "method": {"name": "r²SCAN with spin–orbit coupling", "program": "dft", "known_error": "In our tests on 11 semiconductors with no atom heavier than tellurium, r²SCAN's split-off energies were typically 5% under the measured ones (in Carrier and Wei, arXiv:cond-mat/0403409), while its gaps are usually too narrow, and its spin splittings have had only one test against measurement (Sakano et al., arXiv:1205.3005)."}, "notes": ["The bands, and so the gap, were made self-consistent with spin–orbit coupling, with no atom moved.", "The crystal has an inversion, which with time reversal keeps every level twofold, so no band's spins are split.", "Coordinates of k are in the reciprocal axes of the conventional cell.", "The remaining notes are on the crystal's structure and ground state.", "The gap of a halide in r²SCAN is typically 25 to 35% too narrow, by our tests."], "values": {"r²SCAN_gap_without_the_coupling_eV": 6.64, "r²SCAN_gap_with_the_coupling_eV": 6.64, "valence_top_at": "near k = (0.5, 0.42, 0)", "conduction_bottom_at": "near k = (0.17, 0, −0.17)", "valence_spin_splitting_meV": 0, "valence_spin_splitting_coefficient_α_eV_Å": 0, "conduction_spin_splitting_meV": 0, "conduction_spin_splitting_coefficient_α_eV_Å": 0}, "structure": {"cell": {"a": 8.264, "b": 8.557, "c": 16.435, "beta": 100.74}, "sites": [["Th", "4e", 0.1657, 0.0971, 0.3892], ["Th", "4e", 0.2782, 0.5926, 0.3221], ["Zr", "4e", 0.205, 0.2236, 0.1358], ["Zr", "4e", 0.3256, 0.7353, 0.5789], ["F", "4e", 0.0276, 0.635, 0.3752], ["F", "4e", 0.0453, 0.0903, 0.5949], ["F", "4e", 0.0485, 0.6095, 0.2209], ["F", "4e", 0.0805, 0.7222, 0.0743], ["F", "4e", 0.1608, 0.1433, 0.8513], ["F", "4e", 0.2267, 0.5134, 0.5994], ["F", "4e", 0.2331, 0.2447, 0.5148], ["F", "4e", 0.2322, 0.6408, 0.8362], ["F", "4e", 0.2443, 0.1256, 0.2513], ["F", "4e", 0.2723, 0.5708, 0.0028], ["F", "4e", 0.2929, 0.0903, 0.7111], ["F", "4e", 0.3379, 0.6331, 0.4684], ["F", "4e", 0.3459, 0.7146, 0.2007], ["F", "4e", 0.4551, 0.1326, 0.4094], ["F", "4e", 0.4576, 0.2062, 0.1466], ["F", "4e", 0.4784, 0.0882, 0.8765]], "relaxed_in": "r²SCAN", "starting_structure": "a calculated one from the Materials Project"}, "ground_state": {"method": "r²SCAN", "program": "dft", "energy_above_hull_meV_per_atom": 0, "magnetic_order": "none"}, "notes_on_the_results": {"notes": ["Without the coupling, neither edge is a threefold level that lies clear of the other bands, so no split-off energy is given."]}, "run_times": {"this_property": ["r²SCAN+SOC single point with band energies (80 atoms, 12 k-points, with a search for the band edges over many further k-points): 98 s on 16 vCPUs (AMD EPYC)."]}}